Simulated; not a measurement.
{"formula": "HfZrSeS5", "space_group": "Pm", "property": "Raman spectrum", "method": {"name": "harmonic modes at Γ, from force constants by displacements in r²SCAN+rVV10, and Born charges and Raman tensors by perturbation theory in r²SCAN, with Placzek's formula for a powder's areas at 532 nm and 300 K, off resonance", "program": "The DFT code, with our own scripts for the modes, their symmetries and their areas", "known_error": "In our tests on 40 insulators, half of 110 measured Raman lines were met within 1.4%, and nine in ten within 7%; the line of largest area was the one that is measured strongest in 8 of 10 crystals (whose spectra we took from memory), and no efficiency was set against a measured one."}, "notes": ["Strongest means of largest area. Widths aren't calculated, and a narrow line may stand taller.", "Only a few kinds of bond are examined in naming a mode's motion, so it may also stretch others.", "Polar modes are given at their transverse frequencies, with only the Raman area that is scattered within about 15 cm⁻¹ of those. Their longitudinal and oblique waves scatter at other frequencies, and are left out of the lines, the total and the shares.", "Stability away from Γ wasn't calculated.", "The values leave out spin–orbit coupling.", "The remaining notes are on the crystal's structure and ground state.", "The gap in r²SCAN+rVV10 is typically 20 to 30% too narrow, by our tests."], "caution": "Some of these results are doubtful; see the notes after them.", "values": {"lines_allowed_by_symmetry": 21, "strongest_line_cm-1": 415, "strongest_line_percent_of_area": 51, "strongest_line_efficiency_1e-9_per_cm_per_sr": 13000, "total_efficiency_1e-9_per_cm_per_sr": 25000, "lines": [{"frequency_cm-1": 69, "symmetry": "A′", "area_percent_of_strongest": 1, "kinetic_energy_and_motion": "Se 39%, Hf 30%, S 23%"}, {"frequency_cm-1": 77, "symmetry": "A″", "area_percent_of_strongest": "<1", "kinetic_energy_and_motion": "Se 56%, Hf 27%"}, {"frequency_cm-1": 99, "symmetry": "A′", "area_percent_of_strongest": 4, "kinetic_energy_and_motion": "S 38%, Se 37%, Zr 20%"}, {"frequency_cm-1": 99, "symmetry": "A″", "area_percent_of_strongest": 2, "kinetic_energy_and_motion": "S 46%, Zr 24%, Se 21%; turns SeS groups"}, {"frequency_cm-1": 113, "symmetry": "A′", "area_percent_of_strongest": 2, "kinetic_energy_and_motion": "S 69%, Hf 15%"}, {"frequency_cm-1": 117, "symmetry": "A″", "area_percent_of_strongest": 2, "kinetic_energy_and_motion": "S 99%; turns S₂ groups"}, {"frequency_cm-1": 130, "symmetry": "A′", "area_percent_of_strongest": 5, "kinetic_energy_and_motion": "S 34%, Hf 30%, Zr 25%"}, {"frequency_cm-1": 205, "symmetry": "A″", "area_percent_of_strongest": 2, "kinetic_energy_and_motion": "S 72%, Hf 27%; shifts S₂ groups"}, {"frequency_cm-1": 206, "symmetry": "A′", "area_percent_of_strongest": 5, "kinetic_energy_and_motion": "S 45%, Se 34%, Zr 19%"}, {"frequency_cm-1": 214, "symmetry": "A″", "area_percent_of_strongest": "<1", "kinetic_energy_and_motion": "S 84%; stretches Zr–S"}, {"frequency_cm-1": 239, "symmetry": "A″", "area_percent_of_strongest": 1, "kinetic_energy_and_motion": "S 62%, Zr 37%; stretches Zr–S"}, {"frequency_cm-1": 240, "symmetry": "A″", "area_percent_of_strongest": 1, "kinetic_energy_and_motion": "S 96%; stretches Hf–S"}, {"frequency_cm-1": 246, "symmetry": "A′", "area_percent_of_strongest": 1, "kinetic_energy_and_motion": "S 79%; stretches Hf–S"}, {"frequency_cm-1": 255, "symmetry": "A′", "area_percent_of_strongest": 16, "kinetic_energy_and_motion": "S 69%, Hf 16%; stretches Hf–S"}, {"frequency_cm-1": 259, "symmetry": "A′", "area_percent_of_strongest": 6, "kinetic_energy_and_motion": "S 76%, Hf 16%; stretches Hf–S"}, {"frequency_cm-1": 271, "symmetry": "A′", "area_percent_of_strongest": 16, "kinetic_energy_and_motion": "S 58%, Zr 28%; stretches Hf–S and Zr–S"}, {"frequency_cm-1": 316, "symmetry": "A′", "area_percent_of_strongest": 4, "kinetic_energy_and_motion": "S 94%; stretches Hf–S and Zr–S"}, {"frequency_cm-1": 325, "symmetry": "A′", "area_percent_of_strongest": 3, "kinetic_energy_and_motion": "S 94%; stretches Zr–S"}, {"frequency_cm-1": 344, "symmetry": "A′", "area_percent_of_strongest": 4, "kinetic_energy_and_motion": "S 82%; stretches Zr–S"}, {"frequency_cm-1": 415, "symmetry": "A′", "area_percent_of_strongest": 100, "kinetic_energy_and_motion": "S 76%, Se 19%; stretches Se–S"}, {"frequency_cm-1": 529, "symmetry": "A′", "area_percent_of_strongest": 18, "kinetic_energy_and_motion": "S 100%; stretches S–S"}], "optical_modes_by_where_symmetry_allows_them": {"Raman and infrared": "14A′ + 7A″"}, "mean_electronic_permittivity": 7.37}, "structure": {"cell": {"a": 5.131, "b": 3.636, "c": 9.22, "beta": 97.88}, "sites": [["Hf", "1a", 0, 0, 0], ["Zr", "1b", 0.4267, 0.5, 0.6975], ["Se", "1a", 0.1695, 0, 0.504], ["S", "1a", 0.4755, 0, 0.9024], ["S", "1a", 0.6064, 0, 0.5358], ["S", "1b", 0.246, 0.5, 0.1679], ["S", "1b", 0.8415, 0.5, 0.171], ["S", "1b", 0.9516, 0.5, 0.7989]], "relaxed_in": "r²SCAN+rVV10", "starting_structure": "a calculated one, made by putting other elements into a structure from the Materials Project or the Crystallography Open Database and relaxing it with the learned potential PET-OMat"}, "ground_state": {"method": "r²SCAN+rVV10", "program": "dft", "energy_above_hull_meV_per_atom": 10, "magnetic_order": "none"}, "notes_on_the_results": {"notes": ["In the vibration at 415 cm⁻¹, with the largest move of an atom taken as 0.1 Å, the first-order changes of length include +0.13 Å for Se–S (2.22 Å long) and −0.02 to +0.06 Å for Zr–S (2.60 to 2.73 Å long, and changing most at 2.60).", "For the three strongest lines, the sites with at least 15% of the kinetic energy are: S2 (75%) and Se (19%) in the A′ line at 415 cm⁻¹; S3 (50%) and S4 (50%) in the A′ line at 529 cm⁻¹; S4 (27%), S2 (20%) and Hf (16%) in the A′ line at 255 cm⁻¹. An element's sites are numbered in the structure's order.", "With a least direct gap of only 1.38 eV in r²SCAN+rVV10, the Raman strengths are rough, and in our test a gap of 1.2 eV gave ZnO the wrong strongest line. They grow fast as a gap narrows, so any error in the gap shows in them, and a laser of 2.33 eV that is near the real gap, or above it, gives other strengths, by resonance.", "The remaining notes are on the crystal's structure and ground state.", "The crystal's relaxation moved far from the starting structure."]}, "run_times": {"this_property": ["r²SCAN+rVV10 finite-difference Γ-point phonons with their ground state (8 atoms, 150 k-points): 97 s on 16 vCPUs (AMD EPYC).", "r²SCAN DFPT permittivity and Born charges with their ground state (8 atoms, 150 k-points, 585-point k-mesh for the density and further k-points of its own for the field's response): 1.8 min on 16 vCPUs (Intel Xeon).", "r²SCAN DFPT Raman tensors and χ⁽²⁾ with their ground state (8 atoms, 105 k-points, 1,232-point k-mesh for the density and further k-points of its own for the field's response): 7.4 min on 16 vCPUs (AMD EPYC).", "Together these used 2.9 vCPU-hours."]}}